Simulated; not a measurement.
{"formula": "Y4Ni6Al23", "space_group": "C2/m", "property": "electric field gradients and quadrupole couplings", "method": {"name": "r²SCAN", "program": "our DFT code", "known_error": "In our tests on 74 crystals, 83 quadrupole couplings of various elements lay typically 10% from the measured ones, and within 25% four times in five, though small ones can be far off."}, "notes": ["The gradients are for atoms at rest. Vzz is the tensor's principal value of largest size. A coupling is the size of eQVzz/h, for the isotope's tabulated quadrupole moment Q (Stone, IAEA, INDC(NDS)-0833, 2021). A site's number counts its element's sites in the structure's order."], "caution": "Some of these results are doubtful; see the notes after them.", "structure": {"cell": {"a": 15.768, "b": 4.051, "c": 18.181, "beta": 112.92}, "sites": [["Y", "4i", 0.2646, 0, 0.7181], ["Y", "4i", 0.4275, 0, 0.0936], ["Ni", "4i", 0.0074, 0, 0.6367], ["Ni", "4i", 0.2269, 0, 0.8988], ["Ni", "4i", 0.3109, 0, 0.4322], ["Al", "2a", 0, 0, 0], ["Al", "4i", 0.0807, 0, 0.1869], ["Al", "4i", 0.09, 0, 0.551], ["Al", "4i", 0.0907, 0, 0.7801], ["Al", "4i", 0.1448, 0, 0.3579], ["Al", "4i", 0.2017, 0, 0.0208], ["Al", "4i", 0.255, 0, 0.546], ["Al", "4i", 0.2753, 0, 0.1756], ["Al", "4i", 0.3769, 0, 0.9047], ["Al", "4i", 0.391, 0, 0.3376], ["Al", "4i", 0.4321, 0, 0.5599], ["Al", "4i", 0.4677, 0, 0.7179]], "relaxed_in": "r²SCAN", "starting_structure": "a calculated one from the Materials Project"}, "values": {"sites": {"Y1": {"Vzz_1e21_V_per_m2": 3.47, "asymmetry": 0.25}, "Y2": {"Vzz_1e21_V_per_m2": 2.73, "asymmetry": 0.54}, "Ni1": {"Vzz_1e21_V_per_m2": 1.2, "asymmetry": 0.68, "isotope": "61Ni", "quadrupole_coupling_size_MHz": 4.71, "highest_NQR_line_MHz": 2.53}, "Ni2": {"Vzz_1e21_V_per_m2": 2.32, "asymmetry": 0.43, "isotope": "61Ni", "quadrupole_coupling_size_MHz": 9.1, "highest_NQR_line_MHz": 4.69}, "Ni3": {"Vzz_1e21_V_per_m2": 1.75, "asymmetry": 0.21, "isotope": "61Ni", "quadrupole_coupling_size_MHz": 6.87, "highest_NQR_line_MHz": 3.46}, "Al1": {"Vzz_1e21_V_per_m2": 1.38, "asymmetry": 0.82, "Vzz_axis": "at 46° to its shortest bond (to Al)", "isotope": "27Al", "quadrupole_coupling_size_MHz": 4.89, "highest_NQR_line_MHz": 1.33}, "Al2": {"Vzz_1e21_V_per_m2": 1.67, "asymmetry": 0.75, "Vzz_axis": "at 45° to its shortest bond (to Al)", "isotope": "27Al", "quadrupole_coupling_size_MHz": 5.93, "highest_NQR_line_MHz": 1.63}, "Al3": {"Vzz_1e21_V_per_m2": 2.22, "asymmetry": 0.37, "Vzz_axis": "at 63° to its shortest bond (to Ni)", "isotope": "27Al", "quadrupole_coupling_size_MHz": 7.86, "highest_NQR_line_MHz": 2.3}, "Al4": {"Vzz_1e21_V_per_m2": -2.82, "asymmetry": 0.04, "Vzz_axis": "towards a neighbouring Ni", "isotope": "27Al", "quadrupole_coupling_size_MHz": 9.99, "highest_NQR_line_MHz": 3.0}, "Al5": {"Vzz_1e21_V_per_m2": -2.42, "asymmetry": 0.2, "Vzz_axis": "at 21° to its shortest bond (to Ni)", "isotope": "27Al", "quadrupole_coupling_size_MHz": 8.59, "highest_NQR_line_MHz": 2.56}, "Al6": {"Vzz_1e21_V_per_m2": 2.47, "asymmetry": 0.68, "Vzz_axis": "along a", "isotope": "27Al", "quadrupole_coupling_size_MHz": 8.76, "highest_NQR_line_MHz": 2.45}, "Al7": {"Vzz_1e21_V_per_m2": 3.55, "asymmetry": 0.19, "Vzz_axis": "at 80° to its shortest bond (to Ni)", "isotope": "27Al", "quadrupole_coupling_size_MHz": 12.6, "highest_NQR_line_MHz": 3.75}, "Al8": {"Vzz_1e21_V_per_m2": 3.18, "asymmetry": 0.11, "Vzz_axis": "at 89° to its shortest bond (to Ni)", "isotope": "27Al", "quadrupole_coupling_size_MHz": 11.3, "highest_NQR_line_MHz": 3.38}, "Al9": {"Vzz_1e21_V_per_m2": -2.7, "asymmetry": 0.46, "Vzz_axis": "along a (towards a neighbouring Ni)", "isotope": "27Al", "quadrupole_coupling_size_MHz": 9.58, "highest_NQR_line_MHz": 2.77}, "Al10": {"Vzz_1e21_V_per_m2": 1.52, "asymmetry": 0.39, "Vzz_axis": "at 46° to its shortest bond (to Ni)", "isotope": "27Al", "quadrupole_coupling_size_MHz": 5.4, "highest_NQR_line_MHz": 1.57}, "Al11": {"Vzz_1e21_V_per_m2": 3.38, "asymmetry": 0.78, "Vzz_axis": "at 90° to its shortest bond (to Ni)", "isotope": "27Al", "quadrupole_coupling_size_MHz": 12.0, "highest_NQR_line_MHz": 3.29}, "Al12": {"Vzz_1e21_V_per_m2": 0.29, "asymmetry": 0.33, "Vzz_axis": "at 81° to its shortest bond (to Al)", "isotope": "27Al", "quadrupole_coupling_size_MHz": 1.04, "highest_NQR_line_MHz": 0.306}}}, "ground_state": {"method": "r²SCAN", "program": "our DFT code", "energy_above_hull_meV_per_atom": 4, "magnetic_order": "none"}, "notes_on_the_results": {"notes": ["By Löwdin's projections, Al11's p orbital along the axis of Vzz holds 0.59 electrons, and the two across it 0.80 each on average; Al7's p orbital along the axis of Vzz holds 0.64 electrons, and the two across it 0.83 each on average; Al8's p orbital along the axis of Vzz holds 0.65 electrons, and the two across it 0.83 each on average. These counts move charge from anions to cations, so they compare only between sites with like neighbours, and to about 0.03 electron. In our tests such counts followed large changes of a gradient, but not always those of about 10%.", "The gradient at Ni1, Ni2 and Ni3 is less sure than the known error says. In our repeats of gradients over 0.3 × 10²¹ V/m² that passed our other checks, our DFT code's and VASP's sizes differed by over a quarter at 17 of 48 sites of Ni and 12 of 44 of Ir, against 4% of all others.", "At Y1, Y2, Ni1, Ni2 and Ni3, a coarser mesh of k-points may change the gradient by up to a quarter, or by 0.04 × 10²¹ V/m² where it is small.", "Where the asymmetry is near 1, Vzz's sign and axis say little."]}, "run_times": {"this_property": ["Our DFT code, r²SCAN single point with electric field gradients, 2 runs (33 atoms): 24 s (120 k-points) and 34 s (216 k-points) on 16 vCPUs (AMD EPYC).", "Our DFT code, r²SCAN single point (33 atoms, 225 k-points): 46 s on 16 vCPUs (AMD EPYC).", "Together these used 28 vCPU-minutes."]}}